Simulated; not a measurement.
{"step": "cyclo[C(CH2CH3)(SiI3)CHCHCHCH]* → (EtCp)* + SiI3*", "abbreviations": {"EtCp": "ethylcyclopentadienyl, C7H9"}, "face": "CsCl-type RuSi(110)", "about": "Part of a network of reactions for the thermal atomic layer deposition of RuSi on itself. The slab was cut from the crystal at rev-vdW-DF2's lattice (a = 2.931 Å), and is 6.3 Å thick, with its lowest 50% of atoms held and Ru and Si outermost. In rev-vdW-DF2 it had the lowest surface energy of 8 endings of 5 low-index faces that aren't polar, each in its smallest cell, at chemical potentials midway between those of the film's equilibria with its two neighbouring solids. In rev-vdW-DF2's tests of this slab with Cl, CO and an adatom, a finer k-mesh than the energies' moved an energy of adsorption by up to 0.03 eV (1.5%), a wider cell (where the site was the same) by 0.02 eV (1.1%), and more held layers by 0.04 eV (2.2%), where the percentages are of those energies' mean size. The film is taken to be this form of the crystal, though it may grow in another, or be amorphous.", "method": "Plane-wave PAW DFT in our DFT code. rev-vdW-DF2 made the structures and vibrations, from starts that learned potentials proposed, and r²SCAN+rVV10, optB88-vdW and RPBE are single points on those structures. optB88-vdW is close kin to rev-vdW-DF2, so their agreement shows little, and RPBE has no dispersion, so it binds large fragments too weakly. A star marks what is adsorbed. Each fragment is alone in its cell on a clean face, where a film that grows is crowded and rough. Energies are electronic, with no zero-point energy unless they say so. The slab is Ru56Si56, with its lowest 56 atoms held, in a cell of 1.70 nm² by 25 Å, with a dipole correction. Its k-mesh is 2×2 shifted for structures and 3×3 for energies, which are extrapolated from a Gaussian smearing of 0.2 eV. Each energy had a search for lower electronic states. rev-vdW-DF2's also tested for a magnet, and the other methods have spin only where it found one. Wavenumbers are with the slab held still, so by the reduced mass the stretch of a bond to one of its atoms is too low, by up to about half where that atom is much the lighter. Reactants and products are each at their lowest found, and apart, from runs that aren't among those timed here. For a metal complex that any cycle doses, a whole silane, H2, O2, O3 and N2O, that is only among the forms in which it lands from the gas. Free molecules and solids were relaxed in rev-vdW-DF2 too, in cells and meshes of their own, and each method has one cutoff for them and the slab. Atoms count as bonded within 1.22 times the sum of their covalent radii plus 0.1 Å, and hollows of different stacking aren't told apart.", "search": "The learned potential PET-MAD began 18 scans and 40 guesses with the bonds half made, and refined the lowest, which it also tried at 24 other places. Another learned potential climbed from 32 copies of the lowest tops. DFT tried 4 of the lowest paths, and a lower one may exist. Moves between sites and conformers are taken to be faster than the step. One calculator jumped between all these structures, which is the likely cause of any warning on its trajectory's energy.", "known_errors": ["Against 15 barriers of small molecules on Ru, Rh, Ir and NiAl, derived from measurements (three are those of functionals that match molecular beams, one of them RPBE), the mean absolute error was 0.41 eV (46% of the mean size) in rev-vdW-DF2, 0.50 (55%) in r²SCAN+rVV10, 0.35 (39%) in optB88-vdW and 0.16 (18%) in RPBE. On average rev-vdW-DF2 put the 7 from the gas 0.56 eV (77%) too low, the 5 splittings on the surface 0.29 eV (31%) too low and the 3 recombinations 0.28 eV (22%) too high. In rev-vdW-DF2, 29 differences between them of over 0.2 eV (0.87 on average) were 58% off, and 86% had the right sign. So rev-vdW-DF2 missed our pass mark (0.2 eV and 25%, with differences under 50% off and 85% right in sign). RPBE met it. Trends between faces are barely tested. No measured case had a halogen, a precursor or a large ligand, or was on Mo or a silicide.", "A random 162 steps were searched again on PET-MAD alone, about three times as hard and from another seed. In rev-vdW-DF2 its top was over 0.1 eV lower (about 14% of a typical barrier) in 24, and that much higher in 11. Only 10 of the lower ones were converged saddles that lead to the products, and those were at most 0.5 eV lower.", "As a test of the program alone, VASP made r²SCAN+rVV10 single points on the same structures for 1099 steps of smaller fragments without spin. Its barriers differed from our DFT code's by a mean 0.004 eV (0.6% of their mean size), and by at most 0.03."], "outcome": "On the lowest proposed path DFT couldn't converge this step's saddle, so the barrier is only an estimate, which may be too high or too low. The top is no stationary point: DFT relaxed it with its reacting coordinates held where PET-MAD's path was highest, and with springs on any other bond within the adsorbate that was about to part. ", "reaction_energy_eV": {"rev-vdW-DF2": -1.98, "r²SCAN+rVV10": -2.02, "optB88-vdW": -1.73, "RPBE": -0.99, "range": "1.03 eV, 61% of their mean size (0.29 eV without RPBE)", "signs": "agree"}, "in_rev-vdW-DF2": {"apart": {"cyclo[C(CH2CH3)(SiI3)CHCHCHCH]*": "I to 1 Ru (×2)", "(EtCp)*": "C to 1 Si; C to 1 Ru (×4)", "SiI3*": "I to 1 Ru (×2); Si to 1 Ru"}, "at_the_top": {"bonds_to_the_slab_Å": {"Si9–Si(s)": [2.9], "I11–Ru(s)": [2.78], "I12–Ru(s)": [2.78, 2.97], "I12–Si(s)": [3.1], "C19–Ru(s)": [2.34], "H20–Ru(s)": [1.97]}, "own_bonds_Å": {"C1–C5": 1.53, "C5–C8": 1.52, "C8–Si9": 2.28, "Si9–I10": 2.57, "Si9–I11": 2.66, "Si9–I12": 3.01, "C8–C13": 1.44, "C13–C15": 1.39, "C15–C17": 1.41, "C8–C19": 1.5, "C17–C19": 1.41}, "bader_charge_e": -0.41, "bader_charges_e": {"C1": 0.02, "C5": 0.04, "C8": -0.24, "Si9": 0.85, "I10": -0.41, "I11": -0.26, "I12": -0.21, "C13": -0.04, "C15": -0.03, "C17": -0.04, "C19": -0.19}, "work_function_eV": {"clean": 5.13, "with_it": 4.9}, "d_band_centre_of_the_bonded_atoms_when_clean_eV": -1.32, "largest_move_of_a_slab_atom_Å": 0.18, "wavenumbers_cm-1": "20i 21 34 38 50 57 58 63 76 98 103 108 114 126 155 179 192 204 242 267 289 368 377 553 587 637 712 744 785 817 832 886 900 944 962 1014 1047 1057 1067 1163 1192 1210 1264 1294 1344 1352 1382 1402 1425 1440 1451 2526 2706 2922 2928 2992 3009 3070 3112 3134", "structure_Å": "C1 0.00 0.00 3.36; H2 -0.08 -0.31 4.41; H3 -0.52 -0.76 2.75; H4 1.06 0.00 3.07; C5 -0.64 1.38 3.17; H6 -0.22 2.10 3.89; H7 -0.39 1.78 2.15; C8 -2.15 1.29 3.32; Si9 -2.62 3.49 2.98; I10 -2.37 4.27 5.41; I11 -5.26 3.70 2.72; I12 -1.59 6.24 2.35; C13 -2.65 0.84 4.59; H14 -2.18 1.09 5.54; C15 -3.75 0.01 4.42; H16 -4.32 -0.46 5.21; C17 -4.01 -0.08 3.03; H18 -4.91 -0.54 2.59; C19 -3.05 0.65 2.31; H20 -3.58 1.36 1.59; Si(s) -2.67 3.26 0.09; Ru(s) -5.15 3.96 -0.05; Si(s) -0.32 4.82 -0.10; Ru(s) -0.40 7.37 -0.13; Ru(s) -2.76 5.79 -0.14; Ru(s) -2.76 0.57 -0.01"}}, "notes": ["cyclo[C(CH2CH3)(SiI3)CHCHCHCH]* is taken as it lands from the gas, with no full bond from its Si to the slab. A form with one may be much lower, and may be the one in which it lands on another face.", "Whatever has over nine atoms other than H is in a wider cell than the rest. Each energy is taken against its own cell's clean slab.", "In RPBE the reactant lies above the free molecule at this structure, so that method's rates here mean little."], "run_times": ["a search for a fragment's poses with the learned potential PET-MAD (132 atoms): 1,311 s on 16 vCPUs (AMD EPYC).", "a search for a step's saddles with the learned potential PET-MAD (132 atoms): 3,743 s on 16 vCPUs (Intel Xeon).", "rev-vdW-DF2 search for a saddle and its ends in our DFT code, with the learned potential PET-MAD choosing the steps (132 atoms): 8,827 s on 16 vCPUs (AMD EPYC).", "rev-vdW-DF2 relaxation of a slab in our DFT code (112 atoms): 51 s on 16 vCPUs (AMD EPYC).", "rev-vdW-DF2 single point on a slab in our DFT code, with a search for lower electronic states, 3 runs (112 to 132 atoms): 32 to 1,016 s each on 16 vCPUs (AMD EPYC, Intel Xeon).", "r²SCAN+rVV10 single point on a slab in our DFT code, with a search for lower electronic states, 2 runs (112 to 132 atoms): 232 to 989 s each on 16 vCPUs (AMD EPYC, Intel Xeon).", "optB88-vdW single point on a slab in our DFT code, with a search for lower electronic states, 2 runs (112 to 132 atoms): 64 to 81 s each on 16 vCPUs (AMD EPYC).", "RPBE single point on a slab in our DFT code, with a search for lower electronic states, 2 runs (112 to 132 atoms): 51 to 104 s each on 16 vCPUs (AMD EPYC, Intel Xeon).", "searches for saddles and their ends with a learned potential, and not DFT (132 atoms): 43 s on one shared H100.", "rev-vdW-DF2 force constants of an adsorbate by finite differences in our DFT code, 4 runs (132 atoms): 843 to 2,468 s each on 16 vCPUs (AMD EPYC, Intel Xeon)."]}